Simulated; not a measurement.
{"formula": "GeVF4", "space_group": "Pmn2_1", "property": "band gap", "method": {"name": "HSE06, without phonons or spin–orbit coupling", "program": "dft", "known_error": "In our tests on 44 magnetic insulators of 3d metals, HSE06 missed the measured gap, mostly an edge of absorption, by 0.7 eV on average, and was usually too wide."}, "notes": ["The least direct gap is taken within one spin.", "Excitations within a partly filled d shell can absorb light far below this gap.", "Coordinates of k are in the reciprocal axes of the conventional cell.", "The remaining notes are on the crystal's structure and ground state.", "r²SCAN+U can choose the wrong magnetic order, or give one to a crystal that really has none."], "caution": "The crystal's structure or ground state is in some doubt; see the notes after the results.", "values": {"band_gap_eV": 3.11, "gap_type": "indirect", "valence_top_at": "zone-boundary point k = (0, 0.5, 0)", "conduction_bottom_at": "zone-boundary point k = (0.5, 0, 0.5)", "least_direct_gap_eV": 3.21, "least_direct_gap_at": "zone-boundary point k = (0.5, 0, 0.5)", "sizes_of_the_largest_moments_within_atomic_spheres_μB": {"V": 2.22}}, "structure": {"cell": {"a": 5.488, "b": 5.584, "c": 5.404}, "sites": [["Ge", "2a", 0, 0.0767, 0], ["V", "2a", 0, 0.5339, 0.429], ["F", "2a", 0, 0.2733, 0.6849], ["F", "2a", 0, 0.8921, 0.3324], ["F", "4b", 0.222, 0.3295, 0.1632]], "relaxed_in": "r²SCAN+U (U = 1 eV on V)", "starting_structure": "a calculated one from the Alexandria database"}, "ground_state": {"method": "r²SCAN+U", "program": "dft", "energy_above_hull_meV_per_atom": 236, "band_gap_eV": 2.12, "magnetic_order": "ferromagnetic", "kind_of_order_is_decided_in_this_method": false}, "notes_on_the_results": {"notes": ["Both edges belong to the majority spin.", "The remaining notes are on the crystal's structure and ground state.", "The magnetic order is undecided, since the lowest states are too close to rank with confidence.", "The gap depends on the order: in r²SCAN+U and on the same k-points, another state, with opposed spins and no net moment, has a gap that is 0.13 eV wider."]}, "run_times": {"this_property": ["HSE06 single point with band energies (12 atoms, 54 k-points, bands at 7 k-points, spin-polarised): 35 s on 16 vCPUs (AMD EPYC)."]}}